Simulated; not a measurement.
{"formula": "ScZrBi", "space_group": "P4/nmm", "property": "phonon-limited electrical resistivity", "method": {"name": "Harmonic phonons and their coupling to the electrons by linear response in PBEsol, with spin–orbit coupling, and then the Boltzmann equation, whose result our own script scales to the converged plasma energy", "program": "dft", "known_error": "In our tests on 16 heavy metals it gave 0.6 to 1.3 times the measured resistivities, and typically 0.85 times."}, "notes": ["The mesh of phonons stands for a supercell 12 Å wide. The electrons' smearing of 0.4 eV, with which the phonons were calculated, can hide a weak charge-density wave. For the sums over the Fermi surface, the phonons and their coupling were interpolated onto a much denser mesh.", "The resistivity that is given without an axis is the inverse of the conductivity's mean over directions, the mean free path is a mean too, and the plasma energy a root mean square.", "Spin fluctuations are left out, and if they are strong here they would add to the resistivity.", "In our tests on 19 superconductors, which were without spin–orbit coupling, λ in PBEsol missed the value inferred from experiment by a factor of 1.4 on average.", "It's in PBEsol since we don't run r²SCAN's linear response with spin–orbit coupling."], "caution": "Some of these results are doubtful; see the notes after them.", "values": {"resistivity_300K_microohm_cm": 51, "resistivity_by_axis_300K_microohm_cm": {"a": 39, "c": 140}, "resistivity_rise_300K_percent_per_K": 0.35, "resistivity_77K_microohm_cm": 9.0, "resistivity_of_8nm_wire_along_best_of_three_axes_300K_microohm_cm": 52, "current_weighted_mean_free_path_300K_nm": 3.3, "drude_lifetime_300K_fs": 8.6, "electronic_thermal_conductivity_by_wiedemann_franz_300K_W_per_m_K": 14, "plasma_energy_eV": 3.3, "plasma_energy_by_axis_eV": {"a": 3.9, "c": 1.9}, "root_mean_square_fermi_speed_1e6_m_per_s": 0.33, "states_of_both_spins_at_fermi_level_per_eV_per_atom": 0.94, "electron_phonon_coupling_lambda": 0.47, "transport_electron_phonon_coupling": 0.49, "phonon_energy_below_which_half_of_the_transport_coupling_lies_meV": 15, "phonon_energy_below_which_half_of_the_resistivity_at_77K_lies_meV": 9.8}, "structure": {"origin_choice": 2, "cell": {"a": 4.286, "c": 7.978}, "sites": [["Sc", "2c", 0.25, 0.25, 0.3391], ["Zr", "2a", 0.75, 0.25, 0], ["Bi", "2c", 0.25, 0.25, 0.7157]], "relaxed_in": "r²SCAN", "starting_structure": "a calculated one from the Alexandria database"}, "ground_state": {"method": "r²SCAN", "program": "dft", "energy_above_hull_meV_per_atom": 4, "magnetic_order": "none"}, "notes_on_the_results": {"notes": ["The values aren't for the structure given, but for the one to which it relaxes again in PBEsol without spin–orbit coupling, where its volume is 3.4% smaller.", "In μΩ cm, the resistivity is 1207 times the transport coupling, λ_tr, over the square of the plasma energy in eV, times 0.97 for how fully 300 K excites the phonons, and times 0.99 for the rest: the current favours the states that scatter least, and the bands change within kT of the Fermi level. The rise with temperature and the value at 77 K are by Ziman's formula, which at 77 K lay 10 to 80% above the full Boltzmann equation in our tests.", "The wire is a square one along a, the best of three directions at right angles, whose walls scatter every electron diffusely. Wires in other directions may differ: in our two tests on cubic metals, they gave up to 7% more in NiAl, and about twice as much in ReO₃.", "The mean free path isn't scaled to the converged plasma energy, and its convergence with the mesh for the Fermi surface wasn't checked. With an eighth of the points on the mesh for the Fermi surface, the resistivity comes out within 1%, and the wire's differs by 1%. The full mesh's density of states is within 3% of the converged one. The phonons' own mesh wasn't refined. At q = (0, 0, 0.5), q = (0.5, 0, 0.5) and q = (0.5, 0.5, 0.5) in the reciprocal axes of the cell that is given, where a distortion would double the primitive cell, the phonons are merely interpolated, so an instability there could be missed."]}, "run_times": {"this_property": ["PBEsol single point, 2 runs (6 atoms): 6 s (64 k-points) and 13 s (648 k-points) on 4 vCPUs (Intel Xeon).", "PBEsol relaxation (6 atoms, 294 k-points, 5 steps): 27 s on 4 vCPUs (Intel Xeon).", "PBEsol+SOC DFPT electron–phonon coupling with its ground state, Boltzmann resistivity and Eliashberg equations (6 atoms, 216 k-points, 8-point q-mesh, 8,000-point fine k- and q-mesh): 65 min on 60 vCPUs (Intel Xeon).", "Together these used 65 vCPU-hours."]}}